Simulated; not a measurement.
{"formula": "TlBiS2", "space_group": "R-3m", "property": "the band gap in LAK, TASK, mTASK or HLE17, semilocal stand-ins for a hybrid", "method": {"name": "a meta-GGA made for gaps, starting from the crystal as relaxed in r²SCAN+rVV10", "program": "VASP 6.6.1", "settings": {"functional": "HLE17"}, "run_in": "HLE17", "in_general": "Each meta-GGA is self-consistent on the ground state's structure and magnetic order, without spin–orbit coupling. In our tests against measured gaps, mean errors for s–p semiconductors and wide-gap insulators were: TASK +0.1 and −0.5 eV, mTASK +0.4 and +0.5, LAK −0.2 and −2.4, HLE17 −0.3 and −1.7, and r²SCAN −0.6 and −2.5. All were low for oxides with empty d shells, and TASK averaged −0.7 in oxides and fluorides. VASP gives the levels, and our own scripts find the band edges. Any check in GPAW calls Libxc through a wrapper of our own for LAK and HLE17, and makes some of its PAW files afresh.", "caveats": ["HLE17's authors scaled its exchange and correlation empirically, partly to match semiconductors' measured band gaps, and this crystal may have been among those used."]}, "structure": {"cell": {"a": 4.095, "c": 22.098}, "sites": [["Tl", "3a", 0, 0, 0], ["Bi", "3b", 0, 0, 0.5], ["S", "6c", 0, 0, 0.2376]], "relaxed_in": "r²SCAN+rVV10", "starting_structure": "a measured one from the Crystallography Open Database"}, "values": {"band_gap_in_HLE17_in_eV": 1.08, "excess_of_the_least_direct_gap_over_the_band_gap_in_HLE17_in_eV": 0}, "notes_on_the_results": {"notes": ["Band gap in HLE17, by VASP, on the structure that r²SCAN+rVV10 gave: 1.08 eV, direct, at Γ.", "Band gap in r²SCAN+rVV10 itself, by our DFT code in the ground state: 0.60 eV, direct, at Γ."]}, "run_times": {"this_calculation": ["VASP, HLE17 ground state and band-edge search (4 atoms, 196 k-points): 1.7 min on 16 vCPUs (AMD EPYC)."]}}